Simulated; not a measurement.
{"formula": "Na3Sn2ClF6", "space_group": "R-3c", "property": "point defect", "of": {"defect": "Na vacancy", "site": ["Na", "12c", 0, 0, 0.1844]}, "method": {"name": "DD-RSH-CAM supercell at one k-point, with the atoms held where r²SCAN left them after a search in PBEsol, and corrected for its size", "program": "VASP 6.6.1, with our DFT code for the band gap and the permittivities, and pydefect 0.10.1 for the correction"}, "notes": ["Charges from +1 to −1 were calculated, in a supercell of 72 atoms whose images lie 9.9 Å apart. There, at one mean-value k-point, away from Γ, VASP relaxed nine defect structures with PBEsol, and then, with r²SCAN, the best at each charge that the defect held. A relaxation stops, often at its first step in the second functional, once it is predicted to gain under 4 meV more in the first or 8 meV in the second, and that gain is counted. One that runs out of steps may have up to 50 meV left. The size correction (after Kumagai and Oba) uses a static permittivity of 6.1 to 13.3 by axis. Of two sites it is on the one that is lowest at a charge of −1, by 0.20 eV in PBEsol. Its other charges were started only there, and on another site its levels may differ.", "VASP then ran DD-RSH-CAM on four of the defect's structures and on the perfect cell, with the atoms held. Those are the states that were stable in r²SCAN or might become so, and the hybrid hasn't tested any other charge. The valence-band top is the perfect cell's highest level, moved by r²SCAN's step from its k-point to the true top, and the gap of 5.8 eV is DD-RSH-CAM's by our DFT code. These values leave out spin–orbit coupling, which narrows the ground state's gap by 0.02 eV. DD-RSH-CAM's share of exact exchange falls from 100% at short range to 35% at long range, which is the inverse of the crystal's electronic permittivity, and is half way between at 0.4 Å.", "Only the nearest neighbours are listed, so longer bonds may be left out.", "In our tests on seven alkali halides, DD-RSH-CAM's gap was within 0.45 eV of the measured one in five, and 0.8 and 1.3 eV too wide in the two fluorides. So this gap may be too wide, and levels may lie nearer one edge or both than is given.", "The remaining notes are on the crystal's structure and ground state.", "The gap of a halide in r²SCAN is typically 25 to 35% too narrow, by our tests."], "caution": "Some of these results are doubtful; see the notes after them.", "values": {"host_band_gap_eV": 5.84, "stable_charges": [1, -1], "transition_levels": [{"charges": "+1/-1", "above_valence_band_eV": 2.95, "below_conduction_band_eV": 2.89}]}, "structure": {"cell": {"a": 5.722, "c": 42.993}, "sites": [["Na", "6b", 0, 0, 0], ["Na", "12c", 0, 0, 0.1844], ["Sn", "12c", 0, 0, 0.1081], ["Cl", "6a", 0, 0, 0.25], ["F", "36f", 0.0434, 0.418, 0.3069]], "relaxed_in": "r²SCAN", "starting_structure": "a calculated one from the Materials Cloud three-dimensional crystals database, as copied in the data set Massive Atomic Diversity"}, "ground_state": {"method": "r²SCAN", "program": "our DFT code", "energy_above_hull_meV_per_atom": 0, "magnetic_order": "none"}, "notes_on_the_results": {"notes": ["As the Fermi level rises through the gap, the defect's charge goes from +1 to −1. (+1/−1) lies 2.95 eV above the valence-band top and 2.89 eV below the conduction-band bottom. It takes more than one electron at once (negative U), and there the charge 0 lies 0.62 eV higher.", "Counting from the valence-band top, the study from r²SCAN's energies, in HSE06's gap of 4.2 eV, has (+1/0) unsettled at 1.39 eV; (0/−1) at 1.66 eV. That puts (0/−1) 2.57 eV below HSE06's conduction-band bottom. That study's energy at a charge of 0 isn't plain r²SCAN's, whose self-interaction tends to spread a carrier. The trapped hole's energy is taken from its orbital, as calculated in the same structure without that carrier.", "At a charge of −1, its 6 nearest F (at first 2.31 to 2.45 Å away) move about 0.2 Å outwards. At a charge of +1, one Cl atom nearby moves 1.2 Å, and then has 1 Sn at 2.43 Å, while 2 other Cl atoms move 1.2 Å towards the site.", "With self-interaction taken out, the study in r²SCAN traps a hole 1.66 eV from the valence-band top, at a charge of 0. Methods can differ by half an eV or more on such a carrier, even on one structure.", "At a charge of 0 at least one starting structure didn't settle, or rearranged the whole cell, and is left out."], "on_the_method": {"known_error": "This sort of defect wasn't checked systematically, but donors' levels deeper than 0.1 eV were 0.4 eV from measured ones on average, and anion vacancies' 0.2 eV."}}, "run_times": {"this_property": ["Our DFT code, r²SCAN DFPT permittivity and Born charges with their ground state (24 atoms, 32 k-points, further k-points of its own for the field's response): 22 s on 16 vCPUs (AMD EPYC).", "Our DFT code, RPA@r²SCAN dielectric matrix at one q-point with its ground state (24 atoms, 4 k-points, 1,695 empty bands, 150 eV screening cutoff): 90 s on 16 vCPUs (Intel Xeon).", "Our DFT code, DD-RSH-CAM single point (24 atoms, 16 k-points): 71 s on 16 vCPUs (Intel Xeon).", "Our DFT code, DD-RSH-CAM's screened stand-in single point with band energies (24 atoms, 16 k-points, bands at 2 k-points): 76 s on 16 vCPUs (AMD EPYC).", "Our DFT code, r²SCAN single point (24 atoms, 32 k-points): 11 s on 4 vCPUs (AMD EPYC).", "Our DFT code, HSE06 single point with band energies (24 atoms, 16 k-points, bands at 2 k-points): 75 s on 16 vCPUs (AMD EPYC).", "Our DFT code, r²SCAN single point with band energies (24 atoms, 50 k-points, bands at 4 k-points): 13 s on 4 vCPUs (AMD EPYC).", "Our DFT code, r²SCAN DFPT Γ-point phonons, permittivity and Born charges with their ground state (24 atoms, 32 k-points, further k-points of its own for the field's response): 70 s on 16 vCPUs (AMD EPYC).", "pydefect, finite-size charge corrections, 19 runs: 2 to 4 s each on 4 vCPUs, summing to 55 s.", "Its runs, timed or not, include those on the perfect crystal, and the semilocal search for the defect's structures."]}}